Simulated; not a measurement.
{"formula": "NiTiO3", "space_group": "R-3", "property": "the phonon spectrum, its stability, and the vibrational entropy and zero-point energy", "method": {"name": "harmonic phonons, starting from the crystal as relaxed in r²SCAN+U (U = 2.4 eV on Ni and 1.4 eV on Ti)", "program": "dft", "settings": {"functional": "r2SCAN+U"}, "run_in": "r²SCAN+U", "as_run": ["Harmonic phonons with r²SCAN+U, by frozen waves at 4 distinct wavevectors, interpolated by phonopy from a superlattice that is at least 10 Å across. The LO–TO splitting is from Born charges and ε∞ found by perturbation theory with PBEsol+U, on the crystal as relaxed in that."], "by_quantity": ["standard entropy: r²SCAN+U, harmonic, at 298 K", "heat capacity: r²SCAN+U, harmonic, at constant volume, at 298 K", "highest phonon at Γ without LO–TO splitting: r²SCAN+U, harmonic"], "in_general": "Force constants come from frozen waves, after relaxing the crystal again if the functional is another, and the LO–TO splitting from Born charges. Anharmonicity is left out, so a structure that heat keeps stable can have imaginary modes. Soft modes depend strongly on the cell, and therefore on the functional. Nine in ten simple crystals' entropies lie within 6% of measured ones (76 tests; CRC Handbook; Robie and Hemingway, 1995). The DFT code gives the forces and Born charges. Our own scripts find the force constants and frequencies at the calculated wavevectors. phonopy interpolates between them, and the scripts sum over its modes."}, "notes": ["Dispersion: every mode's frequency in cm⁻¹ along three lines from Γ, in the reciprocal axes of the conventional cell, up to the wave that doubles the primitive cell. A point with * is interpolated. At ζ = 0 the modes have the field of a long wave along that line."], "structure": {"cell": {"a": 5.042, "c": 13.797}, "sites": [["Ni", "6c", 0, 0, 0.1496], ["Ti", "6c", 0, 0, 0.356], ["O", "18f", 0.0157, 0.7015, 0.2533]], "relaxed_in": "r²SCAN+U (U = 2.4 eV on Ni and 1.4 eV on Ti)", "starting_structure": "a measured one from the Crystallography Open Database"}, "values": {"has_no_imaginary_phonon_by_r²SCAN+U": true, "lowest_optical_phonon_at_Γ_(negative_if_imaginary)_by_r²SCAN+U_in_cm⁻¹": 193, "highest_phonon_at_Γ_without_the_LO_shift_by_r²SCAN+U_in_cm⁻¹": 706, "lowest_phonon_among_the_waves_that_double_the_cell_(negative_if_imaginary)_by_r²SCAN+U_in_cm⁻¹": 126, "most_imaginary_phonon_(negative_or_0_if_there_is_none)_by_r²SCAN+U_in_cm⁻¹": 0, "top_of_the_phonon_spectrum_by_r²SCAN+U_in_cm⁻¹": 767, "mean_phonon_frequency_by_r²SCAN+U_in_cm⁻¹": 379, "ratio_of_the_lowest_phonon_gap's_upper_edge_to_its_lower_(1_if_there_is_no_gap)_by_r²SCAN+U": 1, "zero-point_energy_by_r²SCAN+U_in_meV_per_atom": 70.4, "vibrational_entropy_at_298_K_by_r²SCAN+U_in_J/(K·mol_of_atoms)": 16.4, "harmonic_heat_capacity_at_298_K_by_r²SCAN+U_in_J/(K·mol_of_atoms)": 18.7}, "notes_on_the_results": {"notes": ["Harmonic phonons with r²SCAN+U, by frozen waves at 4 distinct wavevectors, interpolated by phonopy from a superlattice that is at least 10 Å across. The LO–TO splitting is from Born charges and ε∞ found by perturbation theory with PBEsol+U, on the crystal as relaxed in that.", "Stability: no mode is imaginary at the wavevectors that were calculated, and the interpolation finds none between them, though it can miss a weak instability to a uniform strain.", "At Γ the optical modes are at 193, 231 (×2), 238 (×2), 247, 283, 293 (×2), 311 (×2), 343 (×2), 376, 393, 431 (×2), 465 (×2), 479, 496, 542 (×2), 615 (×2), 684 and 706 cm⁻¹. That is without the field of a longitudinal wave, with which the highest is 762 cm⁻¹. The whole spectrum's top is 767 cm⁻¹.", "On the zone's boundary, where a wave doubles the cell, the lowest mode at each point is 126 cm⁻¹ at q = (1/2, 0, 1/2), 133 cm⁻¹ at q = (0, 1/2, 1) and 142 cm⁻¹ at q = (0, 0, 3/2). The softest has 71% of its kinetic energy on Ti, 16% on O and 13% on Ni, and moves the atoms mostly perpendicular to c. Ti moves furthest. Here q is in the reciprocal axes of the conventional cell.", "The spectrum has no gap wider than 6 cm⁻¹.", "The mean frequency is 379 cm⁻¹. By element it is 217 for Ni, 325 for Ti and 450 for O. At 298 K the root-mean-square displacement along one axis, averaged over all directions, is 0.064 Å for Ni, 0.061 Å for Ti and 0.070 Å for O.", "The zero-point energy is 70.4 meV per atom, and the vibrational free energy, with it, is 50 meV per atom at 298 K, −27 at 600 K and −184 at 1000 K. At 298 K the entropy is 16.4 and the heat capacity at constant volume 18.7 J/(K·mol of atoms), which is 75% of 3R. These leave out anharmonicity, thermal expansion and the spins' part.", "Along (ζ, 0, 0), ζ = 0: 0 (×3), 193, 231 (×2), 238, 239, 247, 283, 293 (×2), 311, 343 (×2), 375, 376, 393, 431, 465 (×2), 473, 479, 496, 542, 615 (×2), 684, 706, 762; ζ = 3/4*: 108, 134, 169, 181, 185, 205, 217, 233, 253, 280, 299, 305, 318, 334, 346, 358, 376, 381, 421, 437, 452, 464, 497, 542, 566, 574, 626, 644, 700, 758; ζ = 3/2: 133, 151, 160, 178, 193, 200, 215, 219, 263, 271, 280, 306, 327, 334, 343, 360, 376, 380, 408, 437, 451, 465, 497, 510, 593, 602, 613, 670, 710, 728.", "Along (ζ, ζ, 0), ζ = 0: as above; ζ = 1/3*: 132, 152, 160, 168, 182, 201, 214, 241, 271, 288, 296, 302, 315, 332, 344, 359, 374, 380, 412, 421, 451, 469, 481, 490, 571, 596, 652, 678, 722, 727; ζ = 1/2: 133, 151, 160, 178, 193, 200, 215, 219, 263, 271, 280, 306, 328, 334, 343, 360, 376, 380, 408, 437, 451, 465, 497, 510, 593, 602, 613, 670, 710, 728.", "Along (0, 0, ζ), ζ = 0: 0 (×3), 193, 231 (×2), 238 (×2), 247, 293 (×2), 311 (×2), 337, 343 (×2), 390, 393, 431 (×2), 465 (×2), 479, 542 (×2), 594, 615 (×2), 706, 750; ζ = 3/4*: 78 (×2), 134, 193, 197 (×2), 232, 241 (×2), 306 (×2), 309, 315 (×2), 354 (×2), 375, 398, 416 (×2), 469 (×2), 491, 553 (×2), 599, 606 (×2), 698, 760; ζ = 3/2: 142 (×2), 145 (×2), 191, 202, 240 (×2), 241, 255, 318 (×2), 320 (×2), 364 (×2), 367, 395, 401 (×2), 470 (×2), 503, 570 (×2), 591 (×2), 604, 693, 767."]}, "run_times": {"this_calculation": ["r²SCAN+U single point, 48 runs (spin-polarised): from 15 s (20 atoms, 100 k-points) to 6.6 min (40 atoms, 50 k-points) on 16 vCPUs, summing to 87 min.", "PBEsol+U single point (20 atoms, 49 k-points, spin-polarised): 14 s on 4 vCPUs (Intel Xeon).", "PBEsol+U single point (20 atoms, 242 k-points, spin-polarised): 32 s on 16 vCPUs (Intel Xeon).", "PBEsol+U relaxation (20 atoms, 49 k-points, spin-polarised, 7 steps): 14 s on 16 vCPUs (Intel Xeon).", "PBEsol+U single point with band energies, 3 runs (20 atoms, 242 k-points, spin-polarised): from 12 s (bands at 48 k-points) to 17 s (bands at 31 k-points) on 16 vCPUs, summing to 45 s.", "PBEsol+U DFPT permittivity and Born charges with their ground state (20 atoms, 49 k-points, 128-point k-mesh for the field's response in a reduced basis, spin-polarised): 3.0 min on 16 vCPUs (Intel Xeon).", "phonopy, phonon spectrum and thermal properties from given force constants (10 atoms): 7 s on 4 vCPUs (AMD EPYC).", "phonopy, phonon dispersion from given force constants (10 atoms): 2 s on 4 vCPUs (AMD EPYC).", "Together these used 24 vCPU-hours."]}}